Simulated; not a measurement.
{"formula": "MgNiGe3", "space_group": "Cmmm", "property": "electric field gradients and quadrupole couplings", "method": {"name": "r²SCAN", "program": "our DFT code", "known_error": "In our tests on 74 crystals, 83 quadrupole couplings of various elements lay typically 10% from the measured ones, and within 25% four times in five, though small ones can be far off."}, "notes": ["The gradients are for atoms at rest. Vzz is the tensor's principal value of largest size. A coupling is the size of eQVzz/h, for the isotope's tabulated quadrupole moment Q (Stone, IAEA, INDC(NDS)-0833, 2021). A site's number counts its element's sites in the structure's order.", "The gradient at Ni is less sure than the known error says. In our repeats of gradients over 0.3 × 10²¹ V/m² that passed our other checks, our DFT code's and VASP's sizes differed by over a quarter at 17 of 48 sites of Ni and 12 of 44 of Ir, against 4% of all others."], "caution": "Some of these results are doubtful; see the notes after them.", "structure": {"cell": {"a": 3.934, "b": 21.851, "c": 4.011}, "sites": [["Mg", "4i", 0, 0.1632, 0], ["Ni", "4j", 0, 0.3873, 0.5], ["Ge", "4i", 0, 0.4432, 0], ["Ge", "4j", 0, 0.0567, 0.5], ["Ge", "4j", 0, 0.2835, 0.5]], "relaxed_in": "r²SCAN", "starting_structure": "a guess, made by putting other elements into a known structure and scaling its cell"}, "values": {"sites": {"Mg": {"Vzz_1e21_V_per_m2": 0.55, "asymmetry": 0.35, "Vzz_axis": "along b", "isotope": "25Mg", "quadrupole_coupling_size_MHz": 2.65, "highest_NQR_line_MHz": 0.777}, "Ni": {"Vzz_1e21_V_per_m2": -3.1, "asymmetry": 0.09, "isotope": "61Ni", "quadrupole_coupling_size_MHz": 12.1, "highest_NQR_line_MHz": 6.08}, "Ge1": {"Vzz_1e21_V_per_m2": 9.69, "asymmetry": 0.08, "isotope": "73Ge", "quadrupole_coupling_size_MHz": 45.9, "highest_NQR_line_MHz": 7.65}, "Ge2": {"Vzz_1e21_V_per_m2": 10.7, "asymmetry": 0.02, "isotope": "73Ge", "quadrupole_coupling_size_MHz": 50.9, "highest_NQR_line_MHz": 8.48}, "Ge3": {"Vzz_1e21_V_per_m2": -9.18, "asymmetry": 0.1, "isotope": "73Ge", "quadrupole_coupling_size_MHz": 43.5, "highest_NQR_line_MHz": 7.24}}}, "ground_state": {"method": "r²SCAN", "program": "our DFT code", "energy_above_hull_meV_per_atom": 126, "magnetic_order": "none"}, "notes_on_the_results": {"notes": ["At Ni, Ge1, Ge2 and Ge3, a coarser mesh of k-points may change the gradient by up to a quarter, or by 0.04 × 10²¹ V/m² where it is small."]}, "run_times": {"this_property": ["Our DFT code, r²SCAN single point with electric field gradients, 2 runs (10 atoms): 15 s (1,404 k-points) and 29 s (2,520 k-points) on 16 vCPUs (AMD EPYC)."]}}